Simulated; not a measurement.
{"subject": "Diffusion of one Al adatom on Pd(111)", "series": ["Adatoms on Pd(111), in which the adatom changes", "Al adatoms on metals' close-packed faces, in which the substrate's metal changes"], "substrate": "The cell has Pd₆₄ and one adatom, in 10.96 × 10.96 Å at 60°, and is 22.1 Å high. It was cut from the fcc crystal (a = 3.875 Å in PBEsol), with close-packed rows along x, and its lowest 32 atoms are held. The clean slab was relaxed in each semilocal method, also from one random shake, which found nothing lower by over 0.02 eV. No other reconstruction was tried, whatever the real face does.", "method": {"PBEsol": "Plane-wave PAW in the DFT code, with a cutoff of 420 eV (the middle of a smooth one), 3 × 3 k-points centred on Γ, Gaussian smearing of 0.15 eV extrapolated to zero, and a dipole correction. Sites and saddles were run without spin, unless a test of each found a lower magnetic state. Each site and saddle is converged to 0.03 eV/Å on DFT's own forces, and each saddle's DFT curvature along its path is negative or nearly zero, unless a doubt says otherwise. Forces had an SCF tolerance of 1e-6 eV an atom, which is looser than the default. Each energy had the default, and the program's search for lower electronic states. In a magnetic slab that search keeps the order of the slab's moments.", "r²SCAN+rVV10": "Converged in the same way at its own lattice constant (+0.4%), with a cutoff of 450 eV. Its points began at PBEsol's, and it had no search of its own for other sites or paths.", "RPBE": "Converged in the same way at its own lattice constant (+2.7%), with a cutoff of 420 eV. Its points began at PBEsol's, and it had no search of its own for other sites or paths.", "search": "The learned potential PET-MAD-S v1.6.0, corrected to this case's 8 PBEsol points, proposed the structures. From 6 unlike places it found 2 sites and traced 2 paths between sites, and 4 exchanges with one surface atom, of which DFT followed the lowest if it came within about 0.6 eV of the hops. Every energy here is DFT's, but which sites a saddle joins, and the stability of each point in other directions, rest on that corrected potential. An exchange that DFT didn't follow can still end far below the adatom's lowest site.", "left_out": "The energies have no zero-point or thermal part, and no spin–orbit coupling. The cell is neutral, and the surface has no defects but those named."}, "known_errors": ["Against 87 measured barriers on flat faces, mostly of metals, r²SCAN+rVV10's median error is 26% (0.08 eV), more often too high than too low, which misses our mark of 20%. Between cases that share an adatom or a substrate and differ by over 0.1 eV, it has the right order in 169 of 186 pairs, with a mean error of 47% of the mean difference. The measurements have errors too, and those of different laboratories sometimes differ severalfold. On the 67 that all three have, the median errors are 25% in r²SCAN+rVV10, 26% in PBEsol and 19% in RPBE.", "Against 26 measured adsorption energies of metal atoms, nearly all on metals, r²SCAN+rVV10's median error is 26% (0.53 eV; always guessing the measured median gives 15%), and it binds too strongly in 21. That misses our mark of 10%.", "A harder search from other starts, begun on another potential, was made for 24 random cases of this sort. It changed none of 31 barriers by over 0.03 eV, and 2 more had a value in only one of the searches. Rearranged structures are only met by chance, and it met one over 0.1 eV below the usual search's lowest in 1 of those cases. In one its lowest site was 1.6 eV (20%) higher.", "In 15 random cases on flat metals, two more layers with a finer k-mesh and more vacuum changed barriers by a mean of 0.01 eV (2% of their mean size) and at most 0.03 eV, and adsorption energies by a mean of 0.04 eV (1% or less of their mean size) and at most 0.14 eV. In 1 case the larger cell gave no barrier. In one more the two cells' lowest sites were unlike structures, 2.8 eV apart.", "In 11 random cases on flat metals, a wider cell changed barriers by a mean of 0.01 eV (3% of their mean size) and at most 0.07 eV, and adsorption energies by a mean of 0.04 eV (1% of their mean size) and at most 0.11 eV. In one more the two cells' lowest sites were unlike structures, 1.1 eV apart."], "meanings": "An adsorption energy is from the clean slab and the free atom, and is negative where the atom binds. A barrier for hopping is the highest saddle on the lowest route that was found from the adatom's lowest site to a copy of it, less that site's energy. A structure counts as rearranged, and not as a site, if an atom of the slab has left its place, or if the adatom lies over 2 Å below where it would touch the slab from above (by covalent radii).", "doubts": ["Some of these results are doubtful; see the notes after them."], "energies_eV": {"barrier for hopping, in the easiest direction": {"PBEsol": 0.175, "r²SCAN+rVV10": 0.179, "RPBE": 0.154}, "adsorption energy": {"PBEsol": -5.108, "r²SCAN+rVV10": -4.999, "RPBE": -4.233}}, "agreement_between_methods": ["The barrier for hopping spans 0.025 eV among these 3 methods, or 15% of their mean size.", "The adsorption energy spans 0.875 eV among these 3 methods, or 18% of their mean size.", "They agree on the sign of each energy that more than one of them gives."], "rates_per_second": {"about": "At 25, 100, 250 and 400 °C, for crossing one copy of that saddle from the site that its barrier counts from, by transition-state theory with no tunnelling or recrossing. Every method takes PBEsol's prefactors, which treat the adatom alone, on a held slab, as a quantum harmonic oscillator. The prefactors haven't been checked against measurements, and an error of 0.1 eV in a barrier changes a rate 49-fold at 25 °C and 5.6-fold at 400 °C.", "hopping, in the easiest direction": {"prefactor": "4.3e12, 4.3e12, 4.2e12, 4.2e12 (from vibrations of 5.6, 5.7 and 9.2 THz at the site, and 7.5 and 9.2 THz across the saddle)", "note": "The barrier is under 3 kT from 400 °C in RPBE. The motion is then no longer by separate hops, and the rate is only a scale.", "PBEsol": "4.7e9, 1.8e10, 8.8e10, 2.1e11", "r²SCAN+rVV10": "4.0e9, 1.6e10, 8.0e10, 1.9e11", "RPBE": "1.1e10, 3.5e10, 1.4e11, 3.0e11", "fastest_over_slowest": "2.6, 2.2, 1.7, 1.5"}}, "routes_in_PBEsol": {"barrier for hopping, in the easiest direction": "Routes of this height span the whole plane. On the corrected potential one of them has 2 moves, of 1.6 and 1.6 Å, and advances by (1.4, -2.4) Å."}, "sites_and_saddles_in_PBEsol": {"lowest site": {"place": "an hcp hollow (above an atom of the second layer)", "nearest_neighbours_A": "3 Pd at 2.36", "height_over_the_clean_slab's_outermost_atom_A": 1.71, "most_displaced_atom_of_the_slab": "Pd, by 0.07 Å", "adatom's_Bader_charge_e": 1.28, "adatom's_Hirshfeld_moment_muB": 0.0, "change_in_the_work_function_eV": -0.4, "atoms_around_the_adatom_A": "Al 0.00 0.00 0.00; Pd 0.00 -1.65 -1.69; Pd -1.43 0.83 -1.69; Pd 1.43 0.83 -1.69; Pd 2.75 -1.59 -1.70; Pd -2.75 -1.59 -1.70; Pd 0.00 3.18 -1.70; Pd 0.00 0.00 -3.93"}, "saddle of the hop": {"energy_over_the_lowest_site_eV": 0.175, "place": "a bridge", "nearest_neighbours_A": "2 Pd at 2.30, 1 Pd at 2.73", "height_over_the_clean_slab's_outermost_atom_A": 1.7, "most_displaced_atom_of_the_slab": "Pd, by 0.15 Å", "adatom's_Bader_charge_e": 1.22, "adatom's_Hirshfeld_moment_muB": 0.0, "change_in_the_work_function_eV": -0.39, "adatom's_rough_share_of_the_motion_along_the_path": 0.93, "atoms_around_the_adatom_A": "Al 0.00 0.00 0.00; Pd 1.51 -0.07 -1.74; Pd -1.50 -0.07 -1.74; Pd 0.00 2.23 -1.57; Pd 0.00 -2.38 -1.59; Pd 2.77 2.32 -1.70; Pd -2.77 2.32 -1.70; Pd 0.00 -0.87 -3.93; Pd 2.77 -2.46 -1.70; Pd -2.77 -2.46 -1.70"}, "other site 1": {"energy_over_the_lowest_site_eV": 0.064, "place": "an fcc hollow (above no atom of the second layer)", "nearest_neighbours_A": "3 Pd at 2.37", "height_over_the_clean_slab's_outermost_atom_A": 1.75, "most_displaced_atom_of_the_slab": "Pd, by 0.07 Å", "adatom's_Bader_charge_e": 1.27, "adatom's_Hirshfeld_moment_muB": 0.0, "change_in_the_work_function_eV": -0.4, "atoms_around_the_adatom_A": "Al 0.00 0.00 0.00; Pd -1.42 -0.82 -1.71; Pd 0.00 1.64 -1.71; Pd 1.42 -0.82 -1.71; Pd 2.75 1.59 -1.73; Pd 0.00 -3.18 -1.73; Pd -2.75 1.59 -1.73"}}, "clean_surface": {"work_function_eV": {"PBEsol": 5.4, "r²SCAN+rVV10": 5.29, "RPBE": 5.04}, "top_layer's_d_band_centre_from_the_Fermi_level_eV": {"PBEsol": {"Pd": -1.79}}, "largest_Hirshfeld_moment_of_an_atom_muB": {"PBEsol": 0.0, "r²SCAN+rVV10": 0.5, "RPBE": 0.41}}, "free_atom": {"moment_muB": {"PBEsol": 1.0, "r²SCAN+rVV10": 1.0, "RPBE": 1.0}}, "notes_on_the_results": {"doubts": ["The clean slab is magnetic in r²SCAN+rVV10 (up to 0.50 μB on an atom) and RPBE (up to 0.41 μB on an atom), but not in PBEsol. That magnetism may be an error of the functional, which its values then carry."]}, "run_times": ["r²SCAN+rVV10 relaxation of a bulk metal in the DFT code (1 atoms): 9 s on 8 vCPUs (AMD EPYC).", "r²SCAN+rVV10 relaxation of a clean slab (64 atoms): 696 s on 16 vCPUs (AMD EPYC).", "PBEsol relaxation of a bulk metal in the DFT code (1 atoms): 7 s on 8 vCPUs (AMD EPYC).", "PBEsol relaxation of a clean slab, 2 runs (64 atoms): 76 to 222 s each on 16 vCPUs (AMD EPYC).", "search for sites and paths on the learned potential PET-MAD-S v1.6.0 (65 atoms): 174 s on 8 vCPUs (AMD EPYC).", "PBEsol single points that steer the search in the DFT code (65 atoms): 156 s on 16 vCPUs (AMD EPYC).", "search for sites and paths on the learned potential PET-MAD-S v1.6.0, corrected to the DFT points so far, 3 runs (65 atoms): 104 to 453 s each on 8 vCPUs (AMD EPYC, Intel Xeon).", "PBEsol points that settle a minimum, and its search for lower states, in the DFT code, 2 runs (65 atoms): 269 to 333 s each on 16 vCPUs (AMD EPYC).", "PBEsol points that settle a saddle, and its search for lower states, in the DFT code (65 atoms): 532 s on 16 vCPUs (AMD EPYC).", "PBEsol single point of a clean slab, with the search for lower states, in the DFT code (64 atoms): 229 s on 16 vCPUs (AMD EPYC).", "PBEsol states of a free atom in the DFT code (1 atoms): 65 s on 8 vCPUs (AMD EPYC).", "PBEsol single points for the adatom's vibrations in the DFT code, 2 runs (65 atoms): 118 to 410 s each on 16 vCPUs (AMD EPYC, Intel Xeon).", "r²SCAN+rVV10 single point of a clean slab, with the search for lower states, in the DFT code (64 atoms): 250 s on 16 vCPUs (AMD EPYC).", "r²SCAN+rVV10 states of a free atom in the DFT code (1 atoms): 222 s on 8 vCPUs (AMD EPYC).", "r²SCAN+rVV10 points that settle a minimum, and its search for lower states, in the DFT code, 2 runs (65 atoms): 301 to 382 s each on 16 vCPUs (AMD EPYC).", "r²SCAN+rVV10 points that settle a saddle, and its search for lower states, in the DFT code (65 atoms): 1,080 s on 16 vCPUs (Intel Xeon).", "RPBE relaxation of a bulk metal in the DFT code (1 atoms): 12 s on 8 vCPUs (AMD EPYC).", "RPBE relaxation of a clean slab, 2 runs (64 atoms): 30 to 203 s each on 16 vCPUs (AMD EPYC).", "RPBE single point of a clean slab, with the search for lower states, in the DFT code (64 atoms): 193 s on 16 vCPUs (AMD EPYC).", "RPBE states of a free atom in the DFT code (1 atoms): 41 s on 8 vCPUs (AMD EPYC).", "RPBE points that settle a minimum, and its search for lower states, in the DFT code, 2 runs (65 atoms): 332 to 758 s each on 16 vCPUs (AMD EPYC, Intel Xeon).", "RPBE points that settle a saddle, and its search for lower states, in the DFT code (65 atoms): 473 s on 16 vCPUs (AMD EPYC)."]}